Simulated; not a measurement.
{"defect": "a vacancy of O", "passivant": "F", "place": "1.8 Å into the orthorhombic Hf₀.₅Zr₀.₅O₂ from interface 2, orthorhombic Hf₀.₅Zr₀.₅O₂(100) over amorphous SiO₂", "stack": "orthorhombic Hf₀.₅Zr₀.₅O₂(100) on amorphous SiO₂", "series": ["the passivants of one O vacancy (at O122, a vacancy of O) in a stack of orthorhombic Hf₀.₅Zr₀.₅O₂(100) on amorphous SiO₂, by the passivant"], "model": "The clean cell has 261 atoms and is 11.3 × 11.3 Å in the plane. It repeats 13 Å of orthorhombic Hf₀.₅Zr₀.₅O₂ and 13 Å of amorphous SiO₂, with no vacuum. The periodic stack has 13 Å of orthorhombic Hf₀.₅Zr₀.₅O₂(100), at its own lattice, and 13 Å of amorphous SiO₂, with two abrupt interfaces and no hydrogen. The crystal's longest axis is normal to the interfaces, so it is polarised along them, and not across them. The glass was melted and quenched between the crystal's faces, with springs to keep the crystal whole, on the learned potential NEP89, and then annealed on the learned potential PET-MAD, while a restraint kept the layers from polarising along the normal. This one was chosen from 8 that r²SCAN relaxed, by their energies, gaps, built-in fields and odd coordinations. It was made with Hf, of which Zr then replaced half, in an ordered pattern. r²SCAN aged it by keeping whichever of 252 local disturbances lowered it, and relaxed its atoms and its period. It is one model of many possible local structures.", "method": "Plane-wave PAW DFT in our DFT code, with waves that fade out about a cutoff of 510 eV and end at 561, the one k-point (¼, ¼, ¼) and 0.01 eV of Gaussian smearing. The meta-GGA r²SCAN and the screened hybrid HSE06 each relaxed all the atoms, at a fixed lattice. The learned potential PET-MAD, which knows no charge, relaxed 34 starts of the bare defect and 46 with the passivant, and proposed their forms. Rough neutral single points, and then the relaxed states' orbitals, suggested which charges could be stable with the Fermi level between about -0.4 and 7.0 eV on HSE06's scale below. No charge past ±4 was tried, nor past ±2 in a cell that differs from the clean one only by an O atom or an added H. r²SCAN relaxed the likeliest forms, and any that were built by rule, with the charge +2, +1, 0, −1 or −2 when bare and +1 or 0 with the passivant. In each charge that the bare defect or the passivated one held, it also relaxed any new form among the lowest two that another learned potential found from those forms and 32 or more distortions. For the bare and the passivated defect that search had two rounds, whose starts and forms are counted together, repeats included. The second had more and other distortions, and handed up to twice as many forms to r²SCAN. HSE06 relaxed the lowest of them, and further starts. Each charge's lowest state was then solved again with a free spin and a search for lower electronic states. A charge counts only if it stays at the defect, and its periodic images are removed by this study's own solution of Komsa and Pasquarello's model for layered dielectrics. The single points are only of the charges that HSE06 holds. So small a cell can't show a shallow level. A layer's band edges are calculated apart, in the same functional on a k-mesh, and lined up by the potential at its inner atoms. They are the bulk material's, and lack a thin layer's confinement, though a monolayer's are those of the lone sheet. A crystal's have r²SCAN's shift from spin–orbit coupling, which nothing else has, and a glass's lie in the tails of its bands. No energy has vibrations or temperature.", "known_errors": "Against 10 measured activation energies of H₂'s reaction with dangling bonds and of the H's loss, with zero-point terms, HSE06 was 0.35 eV off on average (16% of their size). That missed our marks, but beat predicting no change between like cases. The others' mean misses were: HISS 0.36 eV (17%), r²SCAN 0.39 eV (18%). At the Si and Ge of a channel, its barriers counted from H₂ in the gas were on average 0.33 eV too low (21%), and its energies to free an H atom 0.48 eV too high (18%). Some of the measured barriers count from H₂ dissolved in the oxide, which could move that first error by 0.1 eV (6%) either way. Those are all in Si, SiGe, SiC or SiO₂, and no other material's, passivant's or step's energy was checked. r²SCAN's anharmonic X–H stretches were on average 2.6% from 12 measured ones, some of them on free surfaces. That failed our check, as it did no better between like cases than predicting no change. Against 10 measured levels of dangling bonds at Si and SiC under SiO₂, HSE06 was 0.58 eV off on average (28% of the gap). That failed our check, as it did no better between like cases than predicting no change. On Si its +1/0 levels were on average 0.31 eV too low (28%), and its 0/−1 levels 0.13 eV too high (12%). On SiC those of a C adatom over a second-layer C, which may not be the measured centre, were 2.01 eV too high (62%). Against 46 measured levels of main-group defects in bulk crystals, placed in the middle of such stacks' channels, HSE06 gave a value for 43, and was 0.13 eV off on average (7% of the gap). That missed our marks, but beat predicting no change between like cases. Against 24 measured levels of transition metals placed likewise, HSE06 was 0.18 eV off on average (13% of the gap). That passed our check. Against 9 measured levels in insulators, which are less surely assigned, HSE06 gave a value for 7, and was 0.54 eV off on average (8% of the insulator's calculated gap), mostly too low. That missed our marks, but beat predicting no change between like cases. Against 36 measured valence offsets at insulators, HSE06 was 0.73 eV off on average (36% of their size), mostly too low. That missed our marks, but beat predicting no change between like cases. HSE06's isotropic hyperfine couplings were a median of 22% from 9 measured ones. That missed our marks, but beat predicting no change between like cases. A 4×4 k-mesh moved r²SCAN's formation energies of seven defects by up to 0.03 eV (about 1%) in a stack on Si that is 12 Å wide, and a Si vacancy's by 0.18 eV (about 5%) in one of 11 Å. The search for forms had one round unless the method says two, and it can miss a lower one, above all in a glass. After one round, a harder search put some charge over 0.1 eV lower in r²SCAN in 18 of 70 random defects, by 0.55 eV on average (19% of those formation energies) and up to 1.3. After two, a third round did so in 8 of 50 others, by 0.47 eV on average (23% of those formation energies) and up to 1.0. A state with fewer than two unpaired electrons had our DFT code's light search for lower electronic states, and its standard one lowered none of 180 such states. In 139 defects, VASP's r²SCAN levels on the same structures differed by 0.02 eV on average (0.8% of the first layer's HSE06 gap). In 73 cases drawn at random, a wider search from another seed found a passivated form over 0.1 eV lower in r²SCAN for 21, by up to 3.44 eV (74% of its binding energy). In 69 cases, VASP's r²SCAN binding energy on the same structures differed by 0.03 eV on average (0.5%).", "notes": ["The lone interstitial: In HSE06's charge −1 it brings the new bonds Zr22–O81, Zr32–F262, Hf38–F262, Hf39–O94 and Hf47–F262. Charge +1 is lower in part of the gap, with holes in a new bond between two of the stack's anions beside the F.", "With the passivant: Other charges were tried only in r²SCAN, which gave none that HSE06 took up. This cell can't show a shallow level."], "conventions": "Edges, levels and orbitals count from each functional's own valence edge of orthorhombic Hf₀.₅Zr₀.₅O₂, where that layer comes nearest to the bare defect, though a lone interstitial inside that layer counts from the edge at its own place. A built-in field makes that edge vary with depth, which moves any energy that changes the charge. A binding energy is what it takes to remove the passivant, and a reaction energy is negative where passivation gives energy off. An energy at an edge or at mid-gap has the Fermi level there in orthorhombic Hf₀.₅Zr₀.₅O₂, and each defect in its lowest held charge. Atoms keep their numbers in the clean stack, added ones follow those, and z runs across the layers. Each near atom is at its periodic image nearest the defect, so a bond may cross the cell's edge. An IAO charge is an atom's charge in our DFT code's intrinsic atomic orbitals.", "band_edges_eV": {"HSE06": {"orthorhombic Hf₀.₅Zr₀.₅O₂": {"valence": 0.0, "conduction": 5.57}, "amorphous SiO₂": {"valence": -0.43, "conduction": 7.04}}, "HISS": {"orthorhombic Hf₀.₅Zr₀.₅O₂": {"valence": 0.0, "conduction": 6.44}, "amorphous SiO₂": {"valence": -0.45, "conduction": 8.09}}, "TASK": {"orthorhombic Hf₀.₅Zr₀.₅O₂": {"valence": 0.0, "conduction": 5.2}, "amorphous SiO₂": {"valence": -0.41, "conduction": 8.09}}, "r²SCAN": {"orthorhombic Hf₀.₅Zr₀.₅O₂": {"valence": 0.0, "conduction": 4.45}, "amorphous SiO₂": {"valence": -0.32, "conduction": 6.04}}, "G₀W₀ from HSE06, in the bulk crystal, on HSE06's scale, with no like correction to the defect's levels": {"known_error": "G₀W₀'s edges aren't shown to be better than the hybrids'. It has no vertex terms or vibrations, its gap of Si is 1.41 eV, or 26% over the 1.12 measured at room temperature, and a start from r²SCAN made seven crystals' gaps 6 to 15% narrower.", "orthorhombic Hf₀.₅Zr₀.₅O₂": {"valence": -0.77, "conduction": 5.62}}}, "binding_energy_eV": {"against a free F atom": {"with both in charge +1": {"HSE06": 6.75, "HISS": 6.95, "r²SCAN": 7.08}, "at the valence edge": {"HSE06": 2.96, "HISS": 2.54, "r²SCAN": 4.03}, "at mid-gap": {"HSE06": 5.74, "HISS": 5.76, "r²SCAN": 6.26}, "at the conduction edge": {"HSE06": 4.01, "HISS": 3.83, "r²SCAN": 5.27}}, "against interstitial F, as found at one place 3.5 Å into the orthorhombic Hf₀.₅Zr₀.₅O₂": {"at the valence edge, with that as the fluoride ion": {"HSE06": 3.45, "r²SCAN": 3.37}, "at mid-gap, with that as the fluoride ion": {"HSE06": 3.45, "r²SCAN": 3.37}, "at the conduction edge, with that as the fluoride ion": {"HSE06": -1.07, "r²SCAN": 0.15}}}, "reaction_energy_at_mid-gap_eV": {"exchanging atoms with F₂ molecules": {"HSE06": -4.97, "HISS": -5.11, "r²SCAN": -5.4}, "from HF, giving off 1/2 H₂": {"HSE06": -2.06, "HISS": -2.07, "r²SCAN": -2.59}}, "effect on the gap of orthorhombic Hf₀.₅Zr₀.₅O₂": {"bare, it has a deep level in the gap; with the passivant, it has the charge +1 across the gap, as a fixed charge or an ionised donor": ["HSE06", "HISS", "r²SCAN"]}, "lowest_held_charges_as_the_Fermi_level_rises_through_that_gap": {"bare": {"HSE06": ["+2", "+1", "0", "−2"], "HISS": ["+2", "+1", "0", "−2"], "TASK": ["+2", "+1", "0", "−2"], "r²SCAN": ["+2", "+1", "0", "−2"]}, "passivated": {"HSE06": ["+1"], "HISS": ["+1"], "r²SCAN": ["+1"]}}, "charge_transition_levels_eV": {"bare": {"+2/+1": {"HSE06": 3.79, "HISS": 4.42, "TASK": 3.45, "r²SCAN": 3.05}, "+1/0": {"HSE06": 4.03, "HISS": 4.68, "TASK": 3.63, "r²SCAN": 3.29}, "0/−1, which are never the lowest together in HSE06": {"HSE06": 5.01, "HISS": 5.8, "TASK": 4.62, "r²SCAN": 4.15}, "0/−2": {"HSE06": 4.96, "HISS": 5.76, "TASK": 4.52, "r²SCAN": 4.13}, "−1/−2, which are never the lowest together in HSE06": {"HSE06": 4.91, "HISS": 5.73, "TASK": 4.41, "r²SCAN": 4.1}}, "passivated": "No deep level was found."}, "agreement_of_the_functionals": {"spread_of_the_binding_energy_at_mid-gap": "0.52 eV, or 9% of HSE06's binding energy", "all_give_the_reaction_with_the_elements_one_sign": true, "all_give_one_effect_on_the_gap": true}, "bare_at_mid-gap_in_HSE06": [{"charge": "+2", "net_spin_moment_mu_B": 0, "atoms": [{"atom": "Zr4", "bonds_angstrom": {"O109": 2.079, "O200": 2.079, "O91": 2.094, "O113": 2.121, "O208": 2.196, "O248": 2.251, "O143": 2.427}, "iao_charge": 1.65, "iao_charge_in_the_clean_stack": 1.66}, {"atom": "Hf8", "bonds_angstrom": {"O136": 1.908, "O111": 2.11, "O227": 2.132, "O261": 2.217, "O110": 2.276, "O93": 2.327, "O208": 2.485}, "iao_charge": 1.58, "iao_charge_in_the_clean_stack": 1.54}, {"atom": "Zr13", "bonds_angstrom": {"O87": 1.994, "O72": 2.009, "O91": 2.026, "O110": 2.05, "O64": 2.302, "O112": 2.329, "O60": 2.602}, "iao_charge": 1.57, "iao_charge_in_the_clean_stack": 1.6}, {"atom": "Hf9", "bonds_angstrom": {"O230": 2.015, "O123": 2.029, "O248": 2.1, "O139": 2.187, "O188": 2.204, "O102": 2.29, "O112": 2.4}, "iao_charge": 1.62, "iao_charge_in_the_clean_stack": 1.64}, {"atom": "O91", "bonds_angstrom": {"Zr13": 2.026, "Zr4": 2.094, "Hf20": 2.23}, "bond_angles_degrees": [110.3, 113.0, 125.4], "iao_charge": -0.79, "iao_charge_in_the_clean_stack": -0.78}, {"atom": "Hf10", "bonds_angstrom": {"O143": 1.997, "O203": 2.06, "O125": 2.123, "O216": 2.159, "O150": 2.171, "O114": 2.362, "O109": 2.582}, "iao_charge": 1.67, "iao_charge_in_the_clean_stack": 1.65}, {"atom": "O95", "bonds_angstrom": {"Hf16": 2.02, "Zr14": 2.068, "Zr5": 2.252}, "bond_angles_degrees": [102.5, 108.4, 127.6], "iao_charge": -0.79, "iao_charge_in_the_clean_stack": -0.83}], "distances_across_the_defect_angstrom": {"Zr4–Zr13": 3.66, "Hf8–Zr13": 3.92, "Zr4–Hf8": 3.93}, "new_bonds_angstrom": {"Zr4–O91": 2.09, "Zr5–O95": 2.25, "Hf8–O208": 2.49, "Zr13–O60": 2.6}, "broken_bonds_angstrom": {"Hf9–O91": 3.22, "Hf10–O95": 2.99}, "largest_move_of_a_host_atom_angstrom": {"within 5 Å": 1.02, "beyond": 0.73}, "localised_orbitals": [{"eV": 5.09, "spin": "both", "filling": 0.0, "share_on_the_near_atoms": 0.72, "largest_shares": {"Zr4": 0.32, "O208": 0.07, "Hf8": 0.06, "O91": 0.06}}], "included_correction_for_periodic_images_eV": 0.1}], "passivated_in_HSE06": [{"charge": "+1", "net_spin_moment_mu_B": 0, "atoms": [{"atom": "F262", "bonds_angstrom": {"Zr4": 2.125, "Hf8": 2.204, "Zr13": 2.371}, "bond_angles_degrees": [105.9, 122.4, 128.5], "iao_charge": -0.49}], "new_bonds_angstrom": {"Zr4–F262": 2.12, "Hf8–F262": 2.2, "Zr13–F262": 2.37}, "largest_move_of_a_host_atom_angstrom": {"within 5 Å": 0.16, "beyond": 0.05}, "included_correction_for_periodic_images_eV": 0.03, "near_atoms_angstrom": {"F262": [0.0, 0.0, 0.0], "Zr4": [-1.95, 0.25, -0.8], "Hf8": [1.8, 1.22, -0.36], "Zr13": [0.4, -1.16, 2.03], "O110": [2.16, -0.51, 1.03], "O208": [-0.93, 0.14, -2.56], "O91": [-1.24, -2.15, 1.3], "O87": [-0.67, 0.39, 2.71], "O109": [-2.16, 1.77, 0.71], "O136": [0.68, 2.5, -1.29], "O93": [1.09, 2.42, 1.28], "O261": [2.53, -0.53, -1.52], "O248": [-1.84, -2.02, -1.34], "O112": [1.07, -2.84, 0.74], "O113": [-3.32, -0.53, 0.73], "Zr2": [2.55, -2.27, -0.42], "Hf19": [-0.77, 2.47, 2.31]}}], "charges_tried_and_not_held_with_the_passivant": {"r²SCAN": {"0": "an electron lay in the stack's own empty states, wholly or in part"}}, "run_times": ["r²SCAN relaxation in our DFT code, 52 runs (260 to 262 atoms): 131 to 1,664 s each on 16 vCPUs (AMD EPYC, AMD EPYC 9755, AMD EPYC 9R45, Intel Xeon, Intel Xeon 6975P-C, Intel Xeon Platinum 8488C).", "search of the defect's forms with the learned potential PET-MAD, 6 runs (260 to 262 atoms): 139 to 586 s each on 16 vCPUs (AMD EPYC, Intel Xeon).", "r²SCAN single point with a search for lower states in our DFT code, 11 runs (260 to 262 atoms): 239 to 845 s each on 16 vCPUs (AMD EPYC, Intel Xeon).", "r²SCAN rough single points on the proposed forms in our DFT code, 8 runs (260 to 262 atoms): 147 to 1,906 s each on 16 vCPUs (AMD EPYC, Intel Xeon).", "relaxations with a learned potential, and not DFT, 18 runs (260 to 262 atoms): 4 to 24 s each on one shared H100.", "HSE06 relaxation in our DFT code (261 atoms): 552 s on 16 vCPUs (AMD EPYC).", "HSE06 single point with a search for lower states in our DFT code, 6 runs (260 to 261 atoms): 48 to 68 s each on one H200.", "HSE06 relaxation in our DFT code, 7 runs (260 atoms): 20 to 46 s each on one H200.", "HISS single point with a search for lower states in our DFT code, 5 runs (260 atoms): 68 to 91 s each on one H200.", "HISS single point with a search for lower states in our DFT code, 2 runs (261 atoms): 72 to 76 s each on one H100.", "TASK single point with a search for lower states in our DFT code, 6 runs (260 to 261 atoms): 261 to 998 s each on 16 vCPUs (AMD EPYC, Intel Xeon).", "r²SCAN relaxation in our DFT code, 6 runs (261 atoms): 14 to 28 s each on one H100.", "r²SCAN single point with a search for lower states in our DFT code, 2 runs (261 to 262 atoms): 17 to 20 s each on one H100.", "HSE06 relaxation in our DFT code, 7 runs (261 to 262 atoms): 21 to 46 s each on one H100.", "HSE06 single point with a search for lower states in our DFT code (261 atoms): 70 s on one H100.", "HSE06 single point with a search for lower states in our DFT code, 3 runs (262 atoms): 1,551 to 3,568 s each on 32 vCPUs (Intel Xeon)."]}